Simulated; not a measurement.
{"formula": "LiOH", "space_group": "P4/nmm", "property": "relaxed structure and ground state", "method": {"name": "r²SCAN", "program": "ABINIT 10.8.3", "in_general": "The crystal is relaxed with density functional theory in ABINIT, a plane-wave PAW code, using r²SCAN, a meta-GGA functional, with spin. DFT starts from a learned potential's guess (PET-MAD or PET-OMat) where that lies near the starting structure, and from the starting structure too where the guess goes far. A few collinear magnetic orders are tried wherever a moment survives, and the relaxation keeps the starting symmetry unless such an order lowers it. All this is at 0 K, for perfectly ordered crystals, without zero-point energy, spin–orbit coupling, a Hubbard U or long-range dispersion forces. ABINIT's PAW files are the JTH set, which was made with PBE.", "caveats": ["With this program's PAW files, the formation energies of some oxides, nitrides and fluorides lay 0.04 to 0.07 eV per atom from another program's in tests."]}, "values": {"volume_Å3_per_atom": 8.83, "density_g_per_cm3": 1.5, "formation_energy_eV_per_atom": -1.633, "band_gap_eV": 4.85, "least_direct_gap_eV": 4.85, "magnetic_order": "none"}, "structure": {"origin_choice": 2, "cell": {"a": 3.518, "c": 4.28}, "sites": [["Li", "2a", 0.75, 0.25, 0], ["O", "2c", 0.25, 0.25, 0.1979], ["H", "2c", 0.25, 0.25, 0.4227]], "relaxed_in": "r²SCAN", "starting_structure": "a measured one from the Crystallography Open Database", "before_relaxation": {"space_group": "P4/nmm", "origin_choice": 2, "cell": {"a": 3.546, "c": 4.334}, "sites": [["Li", "2a", 0.75, 0.25, 0], ["O", "2c", 0.25, 0.25, 0.1941], ["H", "2c", 0.25, 0.25, 0.4072]]}}, "measured": ["Measured at an unlisted temperature: a = 3.546 Å and c = 4.334 Å (Wyckoff, Crystal Structures, volume 1, 1963; COD 9008958). The relaxed volume is 2.8% smaller. In the measured cell, the relaxed fractional coordinates put every atom within 0.07 Å of its measured place."], "notes_on_the_results": {"notes": ["Relaxed LiOH: space group P4/nmm, 6 atoms in the primitive cell, 8.83 Å³ per atom, 1.50 g/cm³", "Neighbours: Li has 4 O at 1.95 Å [LiO₄, with angles of 101 and 129°]. O has 1 H at 0.96 Å and 4 Li at 1.95 Å. H has 1 O at 0.96 Å, and faces 4 O at 2.97 Å (O–H···O 123°, beyond van der Waals contact). The shortest Li–Li distance is 2.49 Å.", "The strongest bonds, judged by their lengths, form layers, and the shortest contact between those is H–H at 2.57 Å. Between atoms other than H it is O–O at 3.59 Å.", "Formation energy: −1.633 eV per atom, from bcc Li (space group Im-3m), O₂ molecules and H₂ molecules.", "Magnetism: no moments survive from a start with parallel spins.", "Band gap (r²SCAN): 4.85 eV, direct, at Γ."]}, "run_times": {"this_calculation": ["ABINIT, r²SCAN single point (6 atoms, 96 k-points, spin-polarised, light settings): 39 s on 16 vCPUs (AMD EPYC).", "The learned potential PET-OMat, finite-difference Hessian to precondition DFT's relaxation, 2 runs (6 atoms): 12 to 13 s each on 4 vCPUs (AMD EPYC).", "ABINIT, r²SCAN relaxation, 2 runs (6 atoms): 82 s (96 k-points, 4 steps) and 83 s (360 k-points, 3 steps) on 16 vCPUs (AMD EPYC).", "ABINIT, r²SCAN single point with band energies (6 atoms, 192 k-points, bands at 126 k-points): 41 s on 16 vCPUs (AMD EPYC).", "Together these used 67 vCPU-minutes."]}}